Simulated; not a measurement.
{"formula": "Ca5Si2O8(CO3)", "space_group": "P2_1/c", "property": "spin–orbit splittings at the band edges", "method": {"name": "r²SCAN with spin–orbit coupling", "program": "dft", "known_error": "In our tests on 11 semiconductors with no atom heavier than tellurium, r²SCAN's split-off energies were typically 5% under the measured ones (in Carrier and Wei, arXiv:cond-mat/0403409), while its gaps are usually too narrow, and its spin splittings have had only one test against measurement (Sakano et al., arXiv:1205.3005)."}, "notes": ["The bands, and so the gap, were made self-consistent with spin–orbit coupling, with no atom moved.", "The crystal has an inversion, which with time reversal keeps every level twofold, so no band's spins are split.", "Coordinates of k are in the reciprocal axes of the conventional cell.", "The remaining notes are on the crystal's structure and ground state.", "The gap in r²SCAN is typically 20 to 30% too narrow, by our tests."], "values": {"r²SCAN_gap_without_the_coupling_eV": 5.33, "r²SCAN_gap_with_the_coupling_eV": 5.33, "valence_top_at": "zone-boundary point k = (0, 0.5, 0)", "conduction_bottom_at": "Γ", "valence_spin_splitting_meV": 0, "valence_spin_splitting_coefficient_α_eV_Å": 0, "conduction_spin_splitting_meV": 0, "conduction_spin_splitting_coefficient_α_eV_Å": 0}, "structure": {"cell": {"a": 14.145, "b": 6.687, "c": 10.456, "beta": 101.35}, "sites": [["Ca", "4e", 0.0445, 0.0608, 0.2602], ["Ca", "4e", 0.111, 0.7418, 0.0323], ["Ca", "4e", 0.3262, 0.0082, 0.1333], ["Ca", "4e", 0.3308, 0.0086, 0.5458], ["Ca", "4e", 0.4264, 0.6599, 0.3595], ["Si", "4e", 0.1044, 0.2497, 0.0266], ["Si", "4e", 0.4434, 0.223, 0.3666], ["C", "4e", 0.2196, 0.6994, 0.3114], ["O", "4e", 0.0305, 0.1617, 0.8991], ["O", "4e", 0.0337, 0.1523, 0.6162], ["O", "4e", 0.1288, 0.7181, 0.2924], ["O", "4e", 0.1653, 0.0686, 0.1095], ["O", "4e", 0.17, 0.0766, 0.4769], ["O", "4e", 0.2638, 0.6974, 0.2141], ["O", "4e", 0.2703, 0.688, 0.4289], ["O", "4e", 0.3887, 0.1667, 0.7349], ["O", "4e", 0.4031, 0.505, 0.8607], ["O", "4e", 0.418, 0.1641, 0.9948], ["O", "4e", 0.4406, 0.7415, 0.1265]], "relaxed_in": "r²SCAN", "starting_structure": "a measured one from the Crystallography Open Database"}, "ground_state": {"method": "r²SCAN", "program": "dft", "energy_above_hull_meV_per_atom": 0, "magnetic_order": "none"}, "notes_on_the_results": {"notes": ["Without the coupling, neither edge is a threefold level that lies clear of the other bands, so no split-off energy is given."]}, "run_times": {"this_property": ["r²SCAN+SOC single point with band energies (76 atoms, 12 k-points, with a search for the band edges over many further k-points): 2.0 min on 16 vCPUs (AMD EPYC)."]}}